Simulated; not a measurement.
{"formula": "MgHfRh2", "space_group": "Fm-3m", "property": "Bader charges", "method": {"name": "r²SCAN, with Bader's analysis of the density", "program": "our DFT code", "known_error": "In our tests on over 100 crystals, our DFT code's and VASP's mean charges of an element differed by 0.01 e in the median, and by about 0.3 e at most, in perchlorates, where our DFT code's match a calculation with all the electrons."}, "notes": ["A Bader charge is not an oxidation state: in a salt it's usually smaller, and in an alloy it also counts how the atoms share the space.", "Our own script averages the atoms' charges, and gives any maximum of the density on a bond between two like atoms of a non-metal or metalloid to those atoms.", "Electrons between the atoms, as in an electride, count as an atom's unless the density has a maximum there.", "The values leave out spin–orbit coupling."], "values": {"mean_charges_e": {"Mg": 1.58, "Hf": 1.66, "Rh": -1.62}, "mean_basin_volumes_Å3": {"Mg": 5.2, "Hf": 12.9, "Rh": 22.6}}, "structure": {"cell": {"a": 6.329}, "sites": [["Mg", "4a", 0, 0, 0], ["Hf", "4b", 0.5, 0.5, 0.5], ["Rh", "8c", 0.25, 0.25, 0.25]], "relaxed_in": "r²SCAN", "starting_structure": "a calculated one from the Open Quantum Materials Database"}, "ground_state": {"method": "r²SCAN", "program": "our DFT code", "energy_above_hull_meV_per_atom": 0, "magnetic_order": "none"}, "run_times": {"this_property": ["Our DFT code, r²SCAN single point with Bader charges (4 atoms, 15×15×15 k-mesh): 11 s on 4 vCPUs (AMD EPYC)."]}}